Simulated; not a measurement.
{"formula": "ZrTi2In4", "space_group": "I4/mmm", "property": "magnetic moments under pressure", "method": {"name": "r²SCAN, from cells of slightly less and more volume with the shape and atoms relaxed, at 0 K", "program": "dft", "known_error": "In our tests of r²SCAN on three strongly magnetic metals, the net moment's fall with pressure was within 12% of the measured one in two of them, but three times too small in YFe₂, and in 29 crystals whose d ln m/d ln V was 1 or more, another meta-GGA found no magnetic order in half, and typically differed by a factor of two in the rest."}, "caution": "Some of these results are doubtful; see the notes after them.", "structure": {"cell": {"a": 7.105, "c": 5.779}, "sites": [["Zr", "2a", 0, 0, 0], ["Ti", "4d", 0, 0.5, 0.25], ["In", "8h", 0.2979, 0.2979, 0]], "relaxed_in": "r²SCAN", "starting_structure": "a calculated one from the Alexandria database"}, "values": {"log_moment_slope_with_log_volume": 3.8, "hydrostatic_bulk_modulus_GPa": 92.3}, "ground_state": {"method": "r²SCAN", "program": "dft", "energy_above_hull_meV_per_atom": 70, "magnetic_order": "ferromagnetic", "kind_of_order_is_decided_in_this_method": false}, "notes_on_the_results": {"notes": ["With 2% less and more volume (steps of 0.02 in ln V), and the shape and atoms relaxed, in the same magnetic order, the pressure changes by +1.93 and −1.76 GPa, which is a bulk modulus of 92.3 GPa. Each 1% of volume changes a by 0.29% and c by 0.42%.", "The integral of the spin density's size, which is 0.31 μB per atom, changes by −7.91% when squeezed and by +7.30% when stretched, so d ln m/d ln V is 3.80. The net moment changes by −0.084 and +0.074 μB per formula unit.", "Its elastic constants didn't settle whether the structure is mechanically stable, and these results are for it with its symmetry kept.", "The remaining notes are on the crystal's structure and ground state.", "The magnetic order is undecided, since the lowest states are too close to rank with confidence. DFT often gives a metal weak moments that the real one lacks, so this one's may not be real."]}, "run_times": {"this_property": ["r²SCAN relaxation in a fixed cell, 5 runs (7 atoms, 9×9×9 k-mesh, spin-polarised): from 10 s (1 step) to 24 s (2 steps) on 16 vCPUs, summing to 74 s."]}}